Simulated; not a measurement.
{"formula": "PtBi2Te", "space_group": "R-3m", "property": "plasma frequency and Fermi velocity", "method": {"name": "r²SCAN+rVV10", "program": "The DFT code and BoltzTraP2 26.3.1", "known_error": "In our tests on 28 metals, its plasma frequencies missed the measured ones by 13% in the median and were mostly too high, most of all in the magnets Fe and FeSn, at 1.7 and 2.6 times the measured."}, "notes": ["BoltzTraP2 interpolated the bands from 1513 irreducible k-points. The sums over the Fermi surface are at 300 K, without spin–orbit coupling. The plasma frequency is Drude's, unscreened. All electrons are taken to have one mean free path λ, which isn't calculated. Correlations that make electrons heavier are left out."], "structure": {"cell": {"a": 4.159, "c": 21.832}, "sites": [["Pt", "3a", 0, 0, 0], ["Bi", "6c", 0, 0, 0.266], ["Te", "3b", 0, 0, 0.5]], "relaxed_in": "r²SCAN+rVV10", "starting_structure": "a calculated one from the Alexandria database"}, "values": {"plasma_frequency_eV": 7.89, "rms_fermi_velocity_1e5_m_per_s": 11.7, "resistivity_times_mean_free_path_1e-16_ohm_m2": 9.56, "lowest_plasma_frequency_eV": 7.53, "highest_plasma_frequency_eV": 8.56, "resistivity_times_mean_free_path_along_best_axis_1e-16_ohm_m2": 7.92, "resistivity_times_mean_free_path_along_worst_axis_1e-16_ohm_m2": 10.7}, "ground_state": {"method": "r²SCAN+rVV10", "program": "dft", "energy_above_hull_meV_per_atom": 116, "magnetic_order": "none"}, "notes_on_the_results": {"notes": ["The plasma frequency is 7.53 eV in the ab plane and 8.56 along c, with a root mean square of 7.89. On their own k-mesh, these sums have 0.48 states per eV and atom at the Fermi level.", "The resistivity times λ is 10.7 × 10⁻¹⁶ Ω m² in the ab plane and 7.92 along c, with a harmonic mean of 9.56."]}, "run_times": {"this_property": ["r²SCAN+rVV10 single point with band energies, 2 runs (4 atoms, 500 k-points): 13 s (bands at 98 k-points) and 19 s (bands at 213 k-points) on 4 vCPUs (Intel Xeon).", "r²SCAN+rVV10 single point with band energies, 5 runs (4 atoms, 500 k-points): from 4 s (bands at 512 k-points) to 21 s (bands at 1,513 k-points) on 16 vCPUs, summing to 43 s.", "BoltzTraP2, band interpolation and Boltzmann transport, 4 runs (4 atoms, 4 bands): from 7 s (98 irreducible k-points) to 21 s (1,513 irreducible k-points) on 4 vCPUs (AMD EPYC), summing to 49 s.", "Together these used 17 vCPU-minutes."]}}